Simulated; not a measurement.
{"formula": "PbTaS2", "space_group": "P6_3/mmc", "property": "relaxed structure and formation energy", "method": {"name": "r²SCAN", "program": "our DFT code", "known_error": "On compounds other than oxides and halides in our tests, it missed measured formation enthalpies by 0.06 eV per atom and volumes by 1.6% on average. Its competing phases and elements may have used any of our builds. Put on one zero, their energies agreed within 0.13 meV per atom in nine of ten, but about one magnetic run in fifty ended in another state."}, "notes": ["A learned potential took the relaxation's first steps, and DFT finished it. No distortion of lower symmetry was looked for, except any that an order of spins or orbitals brings, so the crystal may be unstable against one.", "The hull is built from a list of measured and predicted phases of these elements, in the same method. Most of those were relaxed by a learned potential and then loosely by DFT, which in a few left the potential's cell as it was.", "In our tests the cohesive energies of 22 transition metals missed by 0.4 eV per atom on average, and a compound carries its elements' errors in proportion.", "Without spin–orbit coupling, which lowers free atoms of Tl, Pb, Bi and Po, the cohesive energy is too high.", "The states at the Fermi level are averaged over about 0.1 eV.", "The formation energy is relative to fcc Pb, bcc Ta and orthorhombic S₈."], "caution": "Some of these results are doubtful; see the notes after them.", "values": {"formation_energy_eV_per_atom": -1.011, "energy_above_hull_meV_per_atom": 0, "cohesive_energy_eV_per_atom": 5.18, "band_gap_eV": 0.0, "states_at_fermi_level_per_eV_per_atom": 0.3, "unenhanced_sommerfeld_coefficient_mJ_per_K2_per_mol_of_atoms": 0.72, "density_g_per_cm3": 8.56, "volume_Å3_per_atom": 21.92, "magnetic_order": "none", "formation_energy_with_spin_orbit_eV_per_atom": -0.996, "band_gap_with_spin_orbit_eV": 0.0, "states_at_fermi_level_with_spin_orbit_per_eV_per_atom": 0.37, "dimensions_of_bonding": 3, "is_polar": false, "nearest_neighbours_Å": {"Ta–S": 2.48, "Pb–S": 2.94}, "neighbours": {"Pb": "2 S at 2.94 Å (180° apart) and 6 Pb at 3.36 Å", "Ta": "6 S at 2.48 Å and 6 Ta at 3.36 Å [TaS₆ trigonal prism]", "S": "3 Ta at 2.48 Å and 1 Pb at 2.94 Å"}, "lowest_mixture_of_other_formulas": [{"formula": "PbTa3S6", "space_group": "P6_3/mcm", "share_of_atoms": 0.833, "formation_energy_eV_per_atom": -1.19, "structure_is_from": "the Materials Project"}, {"formula": "Pb", "share_of_atoms": 0.167}], "energy_above_that_mixture_meV_per_atom": -19}, "measured": ["The measured Debye temperature is 120 K, from the low-temperature heat capacity, on a single crystal (Gao et al., arXiv:2005.10525, 2020).", "The measured electron–phonon coupling is 0.69, by McMillan's formula from the critical temperature, on a single crystal (Gao et al., arXiv:2005.10525, 2020).", "The measured superconducting critical temperature is 2.6 K, on a single crystal (quoted by Yang et al., arXiv:2105.07757, 2021).", "The measured Sommerfeld coefficient is 6.07 mJ/K² per mole of formula units, on a single crystal (quoted by Ash et al., arXiv:2201.12551, 2022).", "Measured: Sommerfeld coefficient 1.52 mJ/(K² mol of atoms) (on a single crystal)."], "structure": {"cell": {"a": 3.362, "c": 17.92}, "sites": [["Pb", "2a", 0, 0, 0], ["Ta", "2c", "1/3", "2/3", 0.25], ["S", "4e", 0, 0, 0.1642]], "relaxed_in": "r²SCAN", "before_relaxation": {"source": "a calculated one from the Materials Project", "space_group": "P6_3/mmc", "cell": {"a": 3.364, "c": 17.878}, "sites": [["Pb", "2a", 0, 0, 0], ["Ta", "2c", "1/3", "2/3", 0.25], ["S", "4e", 0, 0, 0.164]]}}, "notes_on_the_results": {"notes": ["The values with spin–orbit coupling rest on a further run, with no atom moved. All the others leave it out. In our tests on six compounds, our DFT code and VASP differed by 0.01 eV per atom on average in the coupling's effect on the formation energy. The coupling's change in the states at the Fermi level is only rough, above all near a band's edge, since its tetrahedra aren't corrected for the bands' curvature.", "Through its 6 S, Ta shares edges with 6 Ta. That count leaves out Pb.", "Another structure of this formula, one built by analogy with a form of PbTaSe₂, in space group P-6m2, lies 3 meV per atom above the crystal, which counts as a tie, and has nearly the same volume.", "The relaxed crystal is itself among the listed phases, one from the Materials Project, and the Materials Project or the COD lists a sample in its space group.", "No lower state came from starting with parallel or opposed spins."]}, "run_times": {"relaxation_and_ground_state": ["Our DFT code, r²SCAN single point, 9 runs (8 atoms): from 7 s (242 k-points, light settings) to 17 s (242 k-points, spin-polarised, light settings) on 4 vCPUs (AMD EPYC), summing to 92 s.", "Our DFT code, r²SCAN single point, 3 runs (spin-polarised, light settings): from 11 s (16 atoms, 108 k-points) to 21 s (32 atoms, 72 k-points) on 16 vCPUs (AMD EPYC), summing to 43 s.", "Our DFT code, r²SCAN relaxation (8 atoms, 363 k-points, 5 steps): 10 s on 4 vCPUs (AMD EPYC).", "Our DFT code, r²SCAN relaxation (8 atoms, 675 k-points, 5 steps): 7 s on 16 vCPUs (AMD EPYC).", "Our DFT code, r²SCAN single point with band energies (8 atoms, 432 k-points, bands at 135 k-points): 9 s on 16 vCPUs (AMD EPYC).", "Our DFT code, r²SCAN single point with density of states (8 atoms, 162 k-points, 1,296-point k-mesh for the density of states): 14 s on 4 vCPUs (AMD EPYC).", "Our DFT code, r²SCAN+SOC single point with density of states (8 atoms, 162 k-points, 1,296-point k-mesh for the density of states): 14 s on 16 vCPUs (AMD EPYC).", "Together these used 27 vCPU-minutes."]}}